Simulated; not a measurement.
{"formula": "TiNb2Te4Se2", "space_group": "R3m", "property": "Bader charges", "method": {"name": "r²SCAN+rVV10, with Bader's analysis of the density", "program": "our DFT code", "known_error": "In our tests on over 100 crystals, our DFT code's and VASP's mean charges of an element differed by 0.01 e in the median, and by about 0.3 e at most, in perchlorates, where our DFT code's match a calculation with all the electrons."}, "notes": ["A Bader charge is not an oxidation state: in a salt it's usually smaller, and in an alloy it also counts how the atoms share the space.", "Our own script averages the atoms' charges, and gives any maximum of the density on a bond between two like atoms of a non-metal or metalloid to those atoms.", "Electrons between the atoms, as in an electride, count as an atom's unless the density has a maximum there.", "The values leave out spin–orbit coupling.", "The remaining notes are on the crystal's structure and ground state.", "r²SCAN+rVV10 can give a metal moments that are too large, or that the real one lacks, and can choose the wrong order."], "caution": "The crystal's structure or ground state is in some doubt; see the notes after the results.", "values": {"mean_charges_e": {"Ti": 1.67, "Nb": 1.19, "Te": -0.58, "Se": -0.87}, "mean_basin_volumes_Å3": {"Ti": 10.5, "Nb": 15.7, "Te": 32.5, "Se": 30.0}}, "structure": {"cell": {"a": 3.63, "c": 60.897}, "sites": [["Ti", "3a", 0, 0, 0], ["Nb", "3a", 0, 0, 0.2251], ["Nb", "3a", 0, 0, 0.4422], ["Te", "3a", 0, 0, 0.0785], ["Te", "3a", 0, 0, 0.1393], ["Te", "3a", 0, 0, 0.5281], ["Te", "3a", 0, 0, 0.5889], ["Se", "3a", 0, 0, 0.3077], ["Se", "3a", 0, 0, 0.359]], "relaxed_in": "r²SCAN+rVV10", "starting_structure": "a calculated one from the Alexandria database"}, "ground_state": {"method": "r²SCAN+rVV10", "program": "our DFT code", "energy_above_hull_meV_per_atom": 78, "magnetic_order": "ferromagnetic", "kind_of_order_is_decided_in_this_method": false}, "notes_on_the_results": {"notes": ["The remaining notes are on the crystal's structure and ground state.", "The crystal's relaxation began in space group P3m1 with 9 atoms in the primitive cell, and didn't keep that symmetry.", "The magnetic order is undecided, since the lowest states are too close to rank with confidence."]}, "run_times": {"this_property": ["Our DFT code, r²SCAN+rVV10 single point with Bader charges (36 atoms, 160 k-points, spin-polarised): 15 min on 16 vCPUs (AMD EPYC)."]}}